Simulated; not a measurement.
{"formula": "YMg6Al", "space_group": "Amm2", "property": "Bader charges", "method": {"name": "r²SCAN, with Bader's analysis of the density", "program": "our DFT code", "known_error": "In our tests on over 100 crystals, our DFT code's and VASP's mean charges of an element differed by 0.01 e in the median, and by about 0.3 e at most, in perchlorates, where our DFT code's match a calculation with all the electrons."}, "notes": ["A Bader charge is not an oxidation state: in a salt it's usually smaller, and in an alloy it also counts how the atoms share the space.", "Our own script averages the atoms' charges, and gives any maximum of the density on a bond between two like atoms of a non-metal or metalloid to those atoms.", "Electrons between the atoms, as in an electride, count as an atom's unless the density has a maximum there."], "caution": "Some of these results are doubtful; see the notes after them.", "structure": {"cell": {"a": 5.055, "b": 6.217, "c": 11.72}, "sites": [["Y", "2a", 0, 0, 0], ["Mg", "2b", 0.5, 0, 0.1621], ["Mg", "2b", 0.5, 0, 0.636], ["Mg", "4d", 0, 0.2473, 0.7464], ["Mg", "4e", 0.5, 0.2491, 0.3974], ["Al", "2a", 0, 0, 0.4817]], "relaxed_in": "r²SCAN", "starting_structure": "a calculated one from the Alexandria database"}, "values": {"mean_charges_e": {"Y": null, "Mg": null, "Al": -3.09}, "mean_basin_volumes_Å3": {"Y": 21.5, "Mg": 16.0, "Al": 50.3}, "electrons_outside_the_atoms_per_formula_unit": null}, "ground_state": {"method": "r²SCAN", "program": "our DFT code", "energy_above_hull_meV_per_atom": 107, "magnetic_order": "none"}, "notes_on_the_results": {"notes": ["The density has maxima away from the nuclei, whose 1.72 electrons per formula unit belong to no atom.", "Some are so faint that a small change of the density could remove them. Y has +1.02 e with them and about +0.61 without and Mg has +0.63 e with them and about +0.41 without, so these charges are not settled.", "The basins leave out 9% of the cell, where the density is under 0.001 electrons per bohr³ or belongs to no atom.", "The remaining notes are on the crystal's structure and ground state.", "Learned potentials relaxed some other structures of this formula and put them higher, and DFT didn't calculate them, so one may still be lower."]}, "run_times": {"this_property": ["Our DFT code, r²SCAN single point with Bader charges (8 atoms, 504 k-points): 58 s on 4 vCPUs (Intel Xeon)."]}}